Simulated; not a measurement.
{"formula": "Fe3NiN", "space_group": "Pm-3m", "property": "surface energy and work function", "of": {"face": "(1 1 0)", "termination": "half a plane of Fe, with FeNiN at 1.33 Å beneath it as cut"}, "method": {"name": "r²SCAN on a slab", "program": "dft", "known_error": "In our r²SCAN tests on four faces of Fe and Ni, work functions were 0.25 to 1.0 eV too low, and Fe's mean surface energy matched measurement; other magnets' are untested."}, "notes": ["The slab was started in the crystal's magnetic order, and no other was tried at the face.", "The surface stress is rough: in our test on one face of a metal, it went from 0.8 to 1.9 N/m with the mesh and the thickness.", "The moments are sizes, for each element's outermost atoms, however deep those lie. Each is within a sphere whose radius is about 0.4 of its atom's shortest bond, so a change in that bond at the face changes the value by that alone.", "The cut leaves half of one plane on each side, and a face that ends in a whole plane can have very different values.", "The cut breaks 39.9 Fe–Fe (2.66 Å), 29.9 Fe–Ni (2.66 Å) and 10.0 Fe–N (1.88 Å) bonds per nm², for the two new faces together.", "The slab is bare and stoichiometric. A learned potential (PET-OMat) chose its cut and starting positions, from which r²SCAN relaxed it. A reconstruction may have been missed, and no other thickness was tried.", "The remaining notes are on the crystal's structure and ground state.", "r²SCAN can give a metal moments that are too large, or that the real one lacks, and can choose the wrong order."], "caution": "The crystal's structure or ground state is in some doubt; see the notes after the results.", "values": {"surface_energy_J_per_m2": 1.88, "work_function_eV": 3.72, "tensile_surface_stress_averaged_over_directions_N_per_m": 0.9, "outer_atoms_move_out_from_slab_middle_A": {"Fe": -0.52}, "moment_within_spheres_of_topmost_atoms_μB": {"Fe": 2.87, "Ni": 0.93}, "their_moment_within_spheres_in_the_crystal_μB": {"Fe": 2.57, "Ni": 0.85}}, "structure": {"cell": {"a": 3.766}, "sites": [["Fe", "3c", 0, 0.5, 0.5], ["Ni", "1a", 0, 0, 0], ["N", "1b", 0.5, 0.5, 0.5]], "relaxed_in": "r²SCAN", "starting_structure": "a calculated one from the Materials Project", "slab": {"atoms": 40, "thickness_A": 10.7, "surface_cell": {"a": 5.33, "b": 7.53, "gamma": 90.0}}}, "ground_state": {"method": "r²SCAN", "program": "dft", "energy_above_hull_meV_per_atom": 57, "magnetic_order": "ferromagnetic"}, "notes_on_the_results": {"notes": ["Another cut of this face gives 2.04 J/m², as the mean of its two sides.", "The remaining notes are on the crystal's structure and ground state.", "Learned potentials relaxed some other structures of this formula and put them higher, and DFT didn't calculate them, so one may still be lower."]}, "run_times": {"this_property": ["The learned potential PET-OMat, first guess at the structure, which DFT may not use (5 atoms): 8 s on 4 vCPUs (AMD EPYC).", "The learned potential PET-OMat, screening and relaxations of candidate slabs, 3 runs (at most 96 atoms): from 35 s (1 face) to 2.7 min (7 faces) on 16 vCPUs (AMD EPYC), summing to 4.0 min.", "r²SCAN relaxation in a fixed cell, 5 runs (spin-polarised, cell with vacuum): from 27 s (15 atoms, 100 k-points, 5 steps) to 3.4 min (50 atoms, 28 k-points, 8 steps) on 16 vCPUs (AMD EPYC), summing to 6.8 min.", "r²SCAN single point, 7 runs (spin-polarised): from 22 s (15 atoms, 225 k-points, cell with vacuum) to 2.6 min (50 atoms, 66 k-points, cell with vacuum) on 16 vCPUs (AMD EPYC), summing to 8.9 min.", "r²SCAN single point, 3 runs (5 atoms, spin-polarised): from 26 s (4,050 k-points) to 72 s (4,125 k-points) on 4 vCPUs (AMD EPYC), summing to 2.8 min.", "Together these used 5.5 vCPU-hours.", "These runs were for 5 cuts of its faces together."]}}